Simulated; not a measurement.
{"formula": "AgCuIn2Sn2S8", "space_group": "Imm2", "property": "piezoelectric response", "method": {"name": "r²SCAN, from the Berry phases and stresses of strained cells, the Born charges and the vibrations at Γ, at 0 K", "program": "dft", "known_error": "In our tests of r²SCAN on three crystals like wurtzite, d₃₃ was 2 to 20% from the measured one, and a soft crystal's coefficients, or those whose electrons' and atoms' parts largely cancel, can be much further off."}, "notes": ["The coefficients are the independent ones of one domain, in Voigt's notation, with x along a and y in the plane of a and b. e is for a held strain, and d for a free crystal. Both change sign in the inverted crystal.", "The values leave out spin–orbit coupling.", "The remaining notes are on the crystal's structure and ground state.", "r²SCAN puts Cu's and Ag's filled d levels too high, so such a compound's gap is typically 0.6 to 1.1 eV too narrow, and can close."], "structure": {"cell": {"a": 7.56, "b": 7.547, "c": 10.67}, "sites": [["Ag", "2a", 0, 0, 0], ["Cu", "2b", 0, 0.5, 0.2332], ["In", "4d", 0, 0.2488, 0.6172], ["Sn", "4c", 0.25, 0, 0.3679], ["S", "4c", 0.2437, 0, 0.6101], ["S", "4c", 0.267, 0, 0.1305], ["S", "4d", 0, 0.2427, 0.3669], ["S", "4d", 0, 0.2672, 0.8636]], "relaxed_in": "r²SCAN", "starting_structure": "a calculated one from the Materials Project"}, "values": {"largest_longitudinal_e_C_per_m2": 0.18, "largest_longitudinal_d_pC_per_N": 2.3, "largest_shear_d_pC_per_N": 4.5, "size_of_hydrostatic_d_pC_per_N": 0.2, "largest_longitudinal_g_mV_m_per_N": 19.9, "largest_thickness_coupling_k2_percent": 0.2, "largest_shear_thickness_coupling_k2_percent": 0.7, "largest_clamped_film_e31f_C_per_m2": 0.16, "largest_harvesting_figure_GPa": 0.23, "e_C_per_m2": {"e15": 0.1, "e24": -0.17, "e31": 0.1, "e32": -0.12, "e33": -0.02}, "d_pC_per_N": {"d15": 2.3, "d24": -4.5, "d31": 1.4, "d32": -1.4, "d33": -0.2}, "elastic_constants_GPa": {"C11": 126, "C12": 39.3, "C13": 63.2, "C22": 113, "C23": 62.4, "C33": 96.2, "C44": 37.6, "C55": 42.6, "C66": 16.8}}, "ground_state": {"method": "r²SCAN", "program": "dft", "energy_above_hull_meV_per_atom": 9, "magnetic_order": "none"}, "notes_on_the_results": {"notes": ["The longitudinal e is largest in size along (x, y, z) = (0.00, 0.81, 0.59), at −0.18 C/m². Of that, −0.02 comes from the electrons with the atoms held, and −0.16 from the atoms' shifts.", "A plate's most nearly longitudinal thickness vibration has a coupling k² of up to 0.2%, with the plate's normal along (x, y, z) = (0.00, 0.81, 0.58). Along it, the static permittivity with the cell held is 13.0, and the stiffness against stretching is 122 GPa. A shear thickness vibration's k² is up to 0.7%, with the normal along b. Its motion is along (x, y, z) = (0.00, 0.00, 1.00), with an e of 0.17 C/m² in size and a stiffness at zero field of 37.6 GPa. The static permittivity along that normal is 12.9.", "In a film that its substrate holds in the plane, the transverse coefficient e₃₁,f, which is the charge on its faces for a stretch in the plane, is up to 0.16 C/m² in size, with the film's normal along (x, y, z) = (0.00, 0.81, 0.59). With that normal, e₃₁,f is +0.16 C/m² for a stretch along (x, y, z) = (0.00, −0.59, 0.81), against +0.14 for one across that. Of the +0.16, +0.01 comes from the electrons with the atoms held, and +0.15 from the atoms' shifts, to which the vibration at 144 cm⁻¹ (50% In, 18% Sn and 18% S, by kinetic energy) gives +0.09. The harvesting figure e₃₁,f²/ε is up to 0.23 GPa, with the normal along (x, y, z) = (0.00, 0.81, 0.59), where the film's relative permittivity is 13.1.", "In size, the largest longitudinal d is 2.3 pC/N, along (x, y, z) = (0.00, 0.81, 0.59). The largest voltage coefficient g of a plate with electrodes on its faces, which is d over the free crystal's permittivity, both along its normal, is 19.9 mV m/N, along (x, y, z) = (0.00, 0.81, 0.58). The largest shear coefficient of any cut is 4.5 pC/N in size, with the field along b, and the shear in a plane that contains the field. The hydrostatic coefficient, which is the polarisation that an equal pressure on all sides gives, is 0.2 pC/N in size. For a field along the polar axis, in whichever sense gives the larger result, the least of the three principal strain coefficients is −1.4 pC/N."]}, "run_times": {"this_property": ["r²SCAN DFPT Γ-point phonons, permittivity and Born charges with their ground state (14 atoms, 72 k-points, 6×6×6 k-mesh for the density and further k-points of its own for the field's response): 4.6 min on 16 vCPUs (Intel Xeon).", "r²SCAN single point with Berry-phase polarisation (14 atoms, 6×6×6 k-mesh): 59 s on 4 vCPUs (Intel Xeon).", "r²SCAN single point with Berry-phase polarisation, 6 runs (14 atoms, 6×6×6 k-mesh): 14 to 41 s each on 16 vCPUs, summing to 2.9 min.", "Together these used 2.1 vCPU-hours."]}}